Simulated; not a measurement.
{"formula": "ZrTiSbAs", "space_group": "P-3m1", "property": "plasma frequency and Fermi velocity", "method": {"name": "r²SCAN", "program": "The DFT code and BoltzTraP2 26.3.1", "known_error": "In our tests on 28 metals, its plasma frequencies missed the measured ones by 13% in the median and were mostly too high, most of all in the magnets Fe and FeSn, at 1.7 and 2.6 times the measured."}, "notes": ["BoltzTraP2 interpolated the bands from 2768 irreducible k-points. The sums over the Fermi surface are at 300 K, without spin–orbit coupling. The plasma frequency is Drude's, unscreened. All electrons are taken to have one mean free path λ, which isn't calculated. Correlations that make electrons heavier are left out."], "values": {"plasma_frequency_eV": 2.28, "rms_fermi_velocity_1e5_m_per_s": 3.35, "resistivity_times_mean_free_path_1e-16_ohm_m2": 34.3, "lowest_plasma_frequency_eV": 1.9, "highest_plasma_frequency_eV": 2.45, "resistivity_times_mean_free_path_along_best_axis_1e-16_ohm_m2": 29.7, "resistivity_times_mean_free_path_along_worst_axis_1e-16_ohm_m2": 49.7}, "structure": {"cell": {"a": 3.845, "c": 12.977}, "sites": [["Zr", "2d", "1/3", "2/3", 0.1143], ["Ti", "2d", "1/3", "2/3", 0.4002], ["Sb", "2d", "1/3", "2/3", 0.7355], ["As", "1a", 0, 0, 0], ["As", "1b", 0, 0, 0.5]], "relaxed_in": "r²SCAN", "starting_structure": "a calculated one from the Open Quantum Materials Database"}, "ground_state": {"method": "r²SCAN", "program": "dft", "energy_above_hull_meV_per_atom": 10, "magnetic_order": "none"}, "notes_on_the_results": {"notes": ["The plasma frequency is 2.45 eV in the ab plane and 1.90 along c, with a root mean square of 2.28. On their own k-mesh, these sums have 0.37 states per eV and atom at the Fermi level.", "The resistivity times λ is 29.7 × 10⁻¹⁶ Ω m² in the ab plane and 49.7 along c, with a harmonic mean of 34.3."]}, "run_times": {"this_property": ["r²SCAN single point with band energies (8 atoms, 300 k-points, bands at 69 k-points): 23 s on 4 vCPUs (Intel Xeon).", "r²SCAN single point with band energies, 9 runs (8 atoms, 300 k-points): from 8 s (bands at 147 k-points) to 49 s (bands at 1,384 k-points) on 16 vCPUs, summing to 2.5 min.", "BoltzTraP2, band interpolation and Boltzmann transport, 5 runs (8 atoms, 8 bands): from 3 s (69 irreducible k-points) to 44 s (2,768 irreducible k-points) on 4 vCPUs (Intel Xeon), summing to 63 s.", "Together these used 46 vCPU-minutes."]}}